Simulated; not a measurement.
{"step": "Ni(PF3)4* → Ni(PF3)3* + PF3*", "covered_by": "Ni*, 36 in the cell, or 21.9 a nm²", "face": "NiAl(110)", "about": "Part of a network of reactions for the thermal atomic layer deposition of NiAl on itself. The slab was cut from the crystal at rev-vdW-DF2's lattice (a = 2.881 Å), and is 6.2 Å thick, with its lowest 50% of atoms held and Al and Ni outermost. In rev-vdW-DF2 it had the lowest surface energy of 8 endings of 5 low-index faces that aren't polar, each in its smallest cell, at chemical potentials midway between those of the film's equilibria with its two neighbouring solids. In rev-vdW-DF2's tests of this slab with Cl, CO and an adatom, a finer k-mesh than the energies' moved an energy of adsorption by up to 0.02 eV (1.2%), a wider cell (where the site was the same) by 0.01 eV (1.1%), and more held layers by 0.04 eV (2.9%), where the percentages are of those energies' mean size.", "method": "Plane-wave PAW DFT in our DFT code. rev-vdW-DF2 made the structures and vibrations, from starts that learned potentials proposed, and r²SCAN+rVV10, optB88-vdW and RPBE are single points on those structures. optB88-vdW is close kin to rev-vdW-DF2, so their agreement shows little. RPBE has no dispersion, so it binds large fragments too weakly, to the slab and to each other. A star marks what is adsorbed. Energies are electronic, with no zero-point energy unless they say so. PET-MAD ran with D3 dispersion. The slab is Al56Ni56, with its lowest 56 atoms held, in a cell of 1.64 nm² by 27.5 Å, with a dipole correction. Its k-mesh is 2×2 shifted for structures and 3×3 for energies, which are extrapolated from a Gaussian smearing of 0.2 eV. Each energy had a search for lower electronic states. rev-vdW-DF2's also tested for a magnet, and the other methods have spin only where it found one. But r²SCAN+rVV10, which favours magnets, was tried with spin on this layer in any case. In a bond or a structure the slab's atoms are marked (s) and the layer's (l), and z is from the slab's highest atom under the layer alone. Atoms count as bonded within 1.22 times the sum of their covalent radii plus 0.1 Å, and hollows of different stacking aren't told apart. Wavenumbers are with the slab held still, so by the reduced mass the stretch of a bond to one of its atoms is too low, by up to about half where that atom is much the lighter. The layer is held still too, so the stretch of a heavy atom's bond to one of its light atoms can be several times too low. The layer serves as the surface. Its atoms stay near their places in the lowest arrangement found in which all touch the slab, and none of the slab's moves by over about 1.8 Å. Each energy is taken against that layer alone. Whatever the equation names is added to the whole layer. Whether such a layer would form, or last at a process's temperature, isn't tested here. Each reactant and product is at its lowest found, in a cell of its own with the whole layer. But Ni(PF3)4* was sought by landing the free molecule, so a lower form may lie behind a barrier. A path may pass through such a form, and the values still count from the given one.", "the_layer_alone_in_rev-vdW-DF2": {"copies_by_their_bonds": {"Ni to 2 Al and 1 Ni": 16, "Ni to 2 Al and 2 Ni": 6, "Ni to 1 Al": 6, "Ni to 1 Al and 2 Ni": 4, "Ni to 1 Ni": 4}, "contacts_of_bonding_length_between_copies": {"Ni–Ni": 108}}, "search": "The learned potential PET-MAD began 36 scans and 80 guesses with the bonds half made, and refined the lowest. DFT tried 4 of its lowest paths, and a lower one may exist. Moves between sites are taken to be faster than the step.", "known_errors": ["Against 15 barriers of small molecules on Ru, Rh, Ir and NiAl, derived from measurements (three are those of functionals that match molecular beams, one of them RPBE), the mean absolute error was 0.41 eV (46% of the mean size) in rev-vdW-DF2, 0.50 (55%) in r²SCAN+rVV10, 0.35 (39%) in optB88-vdW and 0.16 (18%) in RPBE. On average rev-vdW-DF2 put the 7 from the gas 0.56 eV (77%) too low, the 5 splittings on the surface 0.29 eV (31%) too low and the 3 recombinations 0.28 eV (22%) too high. In rev-vdW-DF2, 29 differences between them of over 0.2 eV (0.87 on average) were 58% off, and 86% had the right sign. So rev-vdW-DF2 missed our pass mark (0.2 eV and 25%, with differences under 50% off and 85% right in sign). RPBE met it. Trends between faces are barely tested. No measured case had a halogen, a precursor or a large ligand, or was on Mo or a silicide.", "In all 26 whole reactions that were checked against tabulated enthalpies (of metal halides, carbonyls and RuO₄), all four methods put the way from the gaseous precursor to the film too far uphill, by a mean 1.6 to 1.9 eV a molecule (47% to 57% of the mean size). Their spread doesn't show this error, and how it's shared among the steps is unknown.", "That check is of clean faces. Among spectators only two values were checked, water's binding among O on Ru and CO's barrier to burning among O on Rh (with 0.44 of a layer, against the measured 0.5), and the mean absolute error was 0.18 eV (20% of the mean size) in rev-vdW-DF2, 0.33 (37%) in r²SCAN+rVV10, 0.18 (21%) in optB88-vdW and 0.27 (30%) in RPBE. These are too few for a pass.", "A lower arrangement may exist. A fragment that is no step's reactant has seldom had such a start.", "Of 161 random states and tops on covered faces, a search twice as long from another seed found one lower by over 0.1 eV for 29 (18%), by 1.12 eV at most, and only a higher one for 25. It found one for 1 of the 2 that had none.", "In 14 random cases with no spin in the narrower cells, VASP's r²SCAN+rVV10 gave the saddles' heights over their two ends within 0.008 eV of this program's on average (1.0% of their mean size), and 0.04 eV at worst."], "outcome": "On the lowest proposed path DFT couldn't converge this step's saddle, so the barrier is only an estimate, which may be too high or too low. The top is no stationary point: DFT relaxed it with its reacting coordinates held where PET-MAD's path was highest, and with springs on any other bond within the adsorbate that was about to part. Its distances from the slab were held too, as a first relaxation slid away from that point or was otherwise unsound. ", "top_above_the_reactants_eV": {"clean": {"rev-vdW-DF2": 1.29, "r²SCAN+rVV10": 1.52, "optB88-vdW": 1.2, "RPBE": 1.47}}, "top_above_the_free_molecule_eV": {"clean": {"rev-vdW-DF2": 0.84, "r²SCAN+rVV10": 1.01, "optB88-vdW": 0.57, "RPBE": 1.66}}, "in_rev-vdW-DF2": {"apart": {"Ni(PF3)4*": "no bond to the slab"}, "at_the_top": {"bonds_to_the_slab_Å": {"Ni1–Ni(l)": [2.59], "P15–Ni(l)": [2.16]}, "own_bonds_Å": {"Ni1–P3": 2.1, "F2–P3": 1.6, "P3–F4": 1.58, "P3–F5": 1.59, "Ni1–P7": 2.12, "F6–P7": 1.58, "P7–F8": 1.57, "P7–F9": 1.57, "Ni1–P11": 2.1, "F10–P11": 1.61, "P11–F12": 1.58, "P11–F13": 1.58, "Ni1–P15": 2.3, "F14–P15": 1.63, "P15–F16": 1.63, "P15–F17": 1.59}, "bader_charge_e": -0.34, "bader_charges_e": {"Ni1": 0.03, "F2": -0.81, "P3": 2.31, "F4": -0.79, "F5": -0.81, "F6": -0.78, "P7": 2.45, "F8": -0.78, "F9": -0.78, "F10": -0.81, "P11": 2.31, "F12": -0.81, "F13": -0.79, "F14": -0.79, "P15": 2.14, "F16": -0.81, "F17": -0.81}, "work_function_eV": {"the_layer_alone": 5.33, "with_it": 5.31}, "wavenumbers_cm-1": "51i 17 23 26 34 39 52 64 68 71 77 86 95 113 132 144 163 168 176 187 192 195 198 207 270 290 303 310 324 329 349 358 365 369 382 476 477 489 507 636 696 715 750 786 789 799 804 807 849 858 865", "moment_of_the_cell_μB": {"the_layer_alone": 5.74, "with_it": 0}}}, "notes": ["Ni(PF3)4* is taken as it lands from the gas, with no full bond from its Ni to the slab. A form with one may be much lower, and may be the one in which it lands on another face.", "Past the top further bonds part, to give Ni(PF3)2* + 2 PF3*, so the path doesn't end at the equation's products.", "In RPBE the reactant lies above the free molecule at this structure, so barriers and rates from that state mean little there."], "doubts": ["Some of these results are doubtful; see the notes after them."], "notes_on_the_results": {"doubts": ["Ni(PF3)4* has a moment in r²SCAN+rVV10 and RPBE that differs from rev-vdW-DF2's by over 2 μB, so that energy may include the slab's own magnetism.", "Ni(PF3)4* had the program's warning on its electronic state: unconfirmed state.", "The top has a moment in r²SCAN+rVV10 that differs from rev-vdW-DF2's by over 2 μB, so that energy may include the slab's own magnetism.", "The top had the program's warning on its electronic state: unconfirmed nonmagnetic state.", "The layer alone has a moment in r²SCAN+rVV10 and RPBE that differs from rev-vdW-DF2's by over 2 μB, so that energy may include the slab's own magnetism.", "The layer alone had the program's warning on its electronic state: unconfirmed state."]}, "run_times": ["a search for a fragment's layers with the learned potential PET-MAD (151 atoms): 4,336 s on 16 vCPUs (AMD EPYC).", "anneals by molecular dynamics, and relaxations with a learned potential, and not DFT (148 atoms): 65 s on one shared H100.", "relaxations with a learned potential, and not DFT (148 atoms): 2 s on one shared H100.", "rev-vdW-DF2 relaxation of a slab in our DFT code, 5 runs (148 atoms): 333 to 999 s each on 16 vCPUs (AMD EPYC).", "rev-vdW-DF2 single point on a slab in our DFT code, with a search for lower electronic states, 3 runs (148 to 165 atoms): 835 to 1,083 s each on 32 vCPUs (AMD EPYC).", "a search for a fragment's poses with the learned potential PET-MAD (165 atoms): 1,929 s on 16 vCPUs (AMD EPYC).", "a search for a step's saddles with the learned potential PET-MAD (165 atoms): 10,377 s on 16 vCPUs (Intel Xeon).", "rev-vdW-DF2 search for a saddle and its ends in our DFT code, with the learned potential PET-MAD choosing the steps, 2 runs (165 atoms): 12,973 to 15,323 s each on 16 vCPUs (AMD EPYC, Intel Xeon).", "r²SCAN+rVV10 single point on a slab in our DFT code, with a search for lower electronic states, 2 runs (148 to 165 atoms): 904 to 1,080 s each on 32 vCPUs (AMD EPYC).", "optB88-vdW single point on a slab in our DFT code, with a search for lower electronic states (148 atoms): 424 s on 32 vCPUs (AMD EPYC).", "RPBE single point on a slab in our DFT code, with a search for lower electronic states (148 atoms): 312 s on 32 vCPUs (AMD EPYC).", "rev-vdW-DF2 single point on a slab in our DFT code, with a search for lower electronic states (148 atoms): 471 s on 16 vCPUs (AMD EPYC).", "rev-vdW-DF2 relaxation of a held top in our DFT code, with the learned potential PET-MAD choosing the steps, 2 runs (165 atoms): 208 to 378 s each on 16 vCPUs (AMD EPYC, Intel Xeon).", "a run of our DFT code that needed more memory (165 atoms): 280 s on 16 vCPUs (AMD EPYC).", "r²SCAN+rVV10 single point on a slab in our DFT code, with a search for lower electronic states (165 atoms): 1,589 s on 16 vCPUs (Intel Xeon).", "optB88-vdW single point on a slab in our DFT code, with a search for lower electronic states (165 atoms): 190 s on 16 vCPUs (AMD EPYC).", "RPBE single point on a slab in our DFT code, with a search for lower electronic states (165 atoms): 119 s on 16 vCPUs (AMD EPYC).", "rev-vdW-DF2 force constants of an adsorbate by finite differences in our DFT code, 3 runs (165 atoms): 1,483 to 4,883 s each on 16 vCPUs (AMD EPYC, Intel Xeon)."]}